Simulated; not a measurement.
{"formula": "CrRu5Ga4", "space_group": "P4/mmm", "property": "electric field gradients and quadrupole couplings", "method": {"name": "r²SCAN", "program": "dft", "known_error": "In our tests on 74 crystals, none a known magnet or with a U, 83 quadrupole couplings lay typically 10% from the measured ones, but small ones can be far off, and in four salts with nearly degenerate d orbitals Fe's Mössbauer splittings were mostly 1.6 to 3 times too large."}, "notes": ["The gradients are those of the magnetic state, whose order, uneven filling of the orbitals or slight distortion can give a site a gradient or an asymmetry that the structure's symmetry forbids. An NQR line leaves out the hyperfine field of that order, which would split it.", "The remaining notes are on the crystal's structure and ground state.", "r²SCAN puts the magnetic metals Cr, Fe and Co too low in energy beside many of their compounds, so one that has been made can seem unstable, most of all where that element is among its competing phases.", "r²SCAN can give a metal moments that are too large, or that the real one lacks, and can choose the wrong order."], "caution": "Some of these results are doubtful; see the notes after them.", "structure": {"cell": {"a": 2.985, "c": 15.029}, "sites": [["Cr", "1a", 0, 0, 0], ["Ru", "1d", 0.5, 0.5, 0.5], ["Ru", "2h", 0.5, 0.5, 0.0984], ["Ru", "2h", 0.5, 0.5, 0.2982], ["Ga", "2g", 0, 0, 0.2004], ["Ga", "2g", 0, 0, 0.3997]], "relaxed_in": "r²SCAN", "starting_structure": "a calculated one from the Alexandria database"}, "values": {"sites": null}, "ground_state": {"method": "r²SCAN", "program": "dft", "energy_above_hull_meV_per_atom": 23, "magnetic_order": "antiferromagnetic"}, "notes_on_the_results": {"notes": ["The gradients are for atoms at rest. Vzz is the tensor's principal value of largest size, in 10²¹ V/m², and η its asymmetry. C_Q is the size of eQVzz/h, for ⁶⁹Ga, which has spin 3/2 and Q = +171 mb (Stone, IAEA, INDC(NDS)-0833, 2021). A site's number counts its element's sites in the structure's order. None is given as a value, since a gradient at Ga didn't settle.", "At Ga1, Vzz = −0.93 along c and η = 0, so ⁶⁹Ga has C_Q = 3.84 MHz and its NQR line at 1.92 MHz.", "The gradient at Ga2 didn't settle, since its Vzz of about −0.18 changes by 0.08 on a coarser mesh of k-points.", "By Löwdin's projections, Ga1's p orbital along the axis of Vzz holds 0.78 electrons, and the two across it 0.73 each on average. These counts move charge from anions to cations, so they compare only between sites with like neighbours, and to about 0.03 electron. In our tests an imbalance of under 0.2 electron followed the gradient poorly.", "Vzz at other sites: Cr −1.55, Ru1 −0.13, Ru2 −1.49, Ru3 +0.49. Vzz at Ru1 and Ru3 is unsure, since it changes much with the k-points.", "At another element's site that isn't called unsure, a coarser mesh of k-points may change the gradient by up to a quarter, or by 0.04 × 10²¹ V/m² where it is small."]}, "run_times": {"this_property": ["r²SCAN single point with electric field gradients, 2 runs (20 atoms, spin-polarised): 2.0 min (324 k-points) and 2.1 min (900 k-points) on 16 vCPUs (AMD EPYC).", "r²SCAN single point (20 atoms, 338 k-points, spin-polarised): 1.9 min on 16 vCPUs (AMD EPYC).", "Together these used 97 vCPU-minutes."]}}